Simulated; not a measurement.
{"formula": "Ce2PuO4Te", "space_group": "P4/mmm", "property": "magnetic ground state among collinear orders", "method": {"name": "r²SCAN+U (U = 1 eV on Ce and 1 eV on Pu)", "program": "dft", "known_error": "Our tests don't give its error for the magnetic order of a compound of Np or Pu, and it can choose the wrong order, or give one to a crystal that really has none."}, "notes": ["The moments are spins alone, and a site's is that within a sphere whose radius is about 0.4 of its atom's shortest bond.", "The values with spin–orbit coupling rest on a further run, with no atom moved and the spins started along c. All the others leave it out. A small change in Ce's spin doesn't show that the coupling matters little.", "The polarisation is averaged over about 0.1 eV.", "The moments on plutonium are the spins alone, without the orbital moment, which opposes the spin and is usually as large or larger. The real moments on plutonium, and their order, may be quite different, or they may vanish."], "caution": "Some of these results are doubtful; see the notes after them.", "structure": {"cell": {"a": 3.979, "c": 9.238}, "sites": [["Ce", "2g", 0, 0, 0.2736], ["Pu", "1c", 0.5, 0.5, 0], ["O", "4i", 0, 0.5, 0.1461], ["Te", "1d", 0.5, 0.5, 0.5]], "relaxed_in": "r²SCAN+U (U = 1 eV on Ce and 1 eV on Pu)", "starting_structure": "a calculated one from the Alexandria database"}, "values": {"magnetic_order": "ferromagnetic", "kind_of_order_is_decided_in_this_method": false, "net_moment_μB_per_formula_unit": 6.0, "magnetisation_T": 0.48, "site_moments_μB": {"Ce": 0.8, "Pu": 3.97, "O": -0.04}, "spin_polarisation_at_fermi_level_percent": 100, "whole_band_gap_of_the_insulating_spin_eV": 2.18, "with_spin_orbit": {"sizes_of_spin_moments_μB": {"Ce": 0.81, "Pu": 3.77}, "net_spin_moment_μB_per_formula_unit": 5.84}, "without_it_on_the_same_k_points": {"sizes_of_spin_moments_μB": {"Ce": 0.8, "Pu": 3.97}, "net_spin_moment_μB_per_formula_unit": 6.0}, "list_of_orders": [{"order": "parallel spins", "energy_meV_per_magnetic_atom": 0}, {"order": "spins opposed in half of the Pu–Pu pairs at 3.98 Å, none at 5.62 Å and none of the Ce–Ce pairs at 4.18 Å", "energy_meV_per_magnetic_atom": 1.4}, {"order": "spins opposed in half of the Pu–Pu pairs at 3.98 Å, all at 5.62 Å and none of the Ce–Ce pairs at 4.18 Å", "energy_meV_per_magnetic_atom": 1.8}, {"order": "spins opposed in all of the Pu–Pu pairs at 3.98 Å, none at 5.62 Å and none of the Ce–Ce pairs at 4.18 Å", "energy_meV_per_magnetic_atom": 2.2}, {"order": "Ce opposed to Pu", "energy_meV_per_magnetic_atom": 31}]}, "ground_state": {"method": "r²SCAN+U", "program": "dft", "energy_above_hull_meV_per_atom": 15}, "notes_on_the_results": {"notes": ["By their coarse meshes of k-points, the list's energies can be several meV off.", "The magnetic order is undecided, since the lowest states are too close to rank with confidence. One of them has opposed spins and no net moment, and the values are for another.", "This is the lowest state found from 14 collinear starts. The list's distances and energies, per Ce or Pu atom, are from rougher runs with fewer k-points, on the structure relaxed from parallel spins. With the two compared states relaxed and with the full k-points, the best other state of short period (spins opposed in half of the Pu–Pu pairs at 3.98 Å, all at 5.62 Å and none of Ce–Ce at 4.18 Å) lies 1.8 meV per Ce or Pu atom higher. An order that turns over less often, as with two layers up and two down, or unevenly, as with one spin in four, lies closer to parallel spins, at +1.5 meV per Ce or Pu atom with the full k-points, but isn't counted as the best other state. The list leaves out further states, from +1.9 up.", "An order of the f orbitals strains the crystal by up to 0.4% and shifts atoms by up to 0.02 Å, which is averaged out in the structure that is given.", "The electrons with a U may settle in several states, and this is the lowest that a search found in this cell. The orbitals with a U have less symmetry than the starting structure, and the atoms were free to follow. The moment on Ce is the spin alone, without the orbital moment, which opposes the spin and is usually larger.", "It is a half-metal, with its gap in the minority spin.", "The crystal comes out as a metal with its U, which suits insulators: a U favours moments, and an order of charges or orbitals that would open a gap can be missed."]}}